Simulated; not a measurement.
{"formula": "RbAgMnCl5", "space_group": "C2/c", "property": "refractive index and optical absorption", "method": {"name": "r²SCAN+U+rVV10 by independent particles, moved to HSE06's gap, without excitons, local fields, phonons or spin–orbit coupling", "program": "dft", "known_error": "We have no test on magnets, and in our tests on 54 other crystals with direct gaps over 1.2 eV, it missed the refractive index measured below the gap by 3% on average."}, "notes": ["HSE06 can hold up moments and open a false gap in a compound that is really a metal, as many with one d electron or a mixed valence are.", "The onsets share the error of HSE06's gap. We have no test on such magnets, and in our tests on 44 magnetic insulators of 3d metals HSE06 missed the measured gap by 0.7 eV on average.", "Coordinates of k are in the reciprocal axes of the conventional cell.", "The remaining notes are on the crystal's structure and ground state.", "In our tests on five chlorides and bromides, the gap in r²SCAN with a U was up to 1.5 eV too narrow.", "r²SCAN+U+rVV10 can choose the wrong magnetic order, or give one to a crystal that really has none."], "caution": "Some of these results are doubtful; see the notes after them.", "structure": {"cell": {"a": 9.016, "b": 11.623, "c": 9.026, "beta": 110.5}, "sites": [["Rb", "4e", 0, 0.3571, 0.25], ["Ag", "4a", 0, 0, 0], ["Mn", "4e", 0, 0.7, 0.25], ["Cl", "4e", 0, 0.0709, 0.25], ["Cl", "8f", 0.1228, 0.1907, 0.6022], ["Cl", "8f", 0.1778, 0.4125, 0.95]], "relaxed_in": "r²SCAN+U+rVV10 (U = 1.7 eV on Mn)", "starting_structure": "a calculated one from the Alexandria database"}, "values": {"refractive_index_at_long_wavelengths": 2.51, "electronic_permittivity": 6.98, "refractive_index_at_589_nm": 1.23, "refractive_index_at_589_nm_by_polarisation": {"along c": 0.37, "along b": 1.52, "perpendicular to the bc plane": 1.82}, "birefringence_at_long_wavelengths": 1.867, "birefringence_at_589_nm": 1.445, "abbe_number": null, "onset_of_direct_absorption_at_1_per_μm_eV": 1.16, "onset_above_band_gap_eV": 0.02, "onset_of_direct_absorption_at_10_per_μm_eV": 1.16, "direct_absorption_at_589_nm_per_μm": 16, "efficiency_of_an_ideal_solar_cell_0.5_μm_thick_by_direct_absorption_percent": 32.6}, "ground_state": {"method": "r²SCAN+U+rVV10", "program": "dft", "energy_above_hull_meV_per_atom": 77, "magnetic_order": "antiferromagnetic"}, "notes_on_the_results": {"notes": ["Every transition is moved up by 0.83 eV, which makes the least direct gap 1.16 eV, as in HSE06. The band gap in HSE06 is 1.14 eV, and without phonons nothing is absorbed between the two.", "The transition across r²SCAN+U+rVV10's least direct gap, at a point near k = (0.16, 0.17, −0.51), is weak: its Kane energy 2|p|²/m is 0.28 eV, as a mean over polarisations. No transition at that point up to 3.0 eV higher has a mean Kane energy of 1 eV. But absorption is strong just above that gap, so the transition across the least direct gap doesn't describe the edge.", "Some polarisation reaches 1 per μm at 1.16 eV, and at 1.31 eV all of them do, a spread of 0.15 eV. The first polarisation lies along c and the last perpendicular to the bc plane, 88° apart.", "Up to 8 eV, the mean ε₂, smoothed by 0.1 eV, has peaks of 19 at 1.2 eV, 2.4 at 2.9 eV and 0.99 at 4.2 eV.", "Light of 589 nm lies above the direct gap, so the index there is the real part of a complex one, which we haven't tested and which can change fast with the wavelength. The mean index rises by 0.2384 from 656 to 486 nm, for an Abbe number of 0.9, which doesn't count, since the crystal absorbs at or near those wavelengths.", "The mean indices, the absorption, its onsets and the efficiency are from n and k averaged over the three principal polarisations, whose permittivities are the eigenvalues of the complex tensor. The electronic permittivity is the mean of those eigenvalues in the static limit, and so needn't be the mean index squared. At 589 nm the three polarisations have indices of 0.37, 1.52 and 1.81, and coefficients 4πk/λ of 37, 11 and 1.8 per μm. The onsets that are given for single polarisations are for linear ones, which needn't be these. Where the polarisations differ much, a real film or powder can be far from their mean, depending on its grains' size and orientation. For the first polarisation, ε₁ is negative, and a flat face would reflect 70% of the light, so the coefficient says how fast light dies away inside the crystal, and not how much of a beam is absorbed. Strong transitions at lower photon energies push at least one polarisation's ε₁ near or below zero there. Local fields and those transitions' lifetimes would move and weaken that resonance, so the values at this wavelength are only rough.", "Sunlight (AM1.5G) offers 42.9 mA/cm² above the band gap of 1.14 eV, of which a film 500 nm thick on a mirror, with no reflection at its front, absorbs 41.9. With only the radiative loss of a perfect absorber with that gap, a film's efficiency would be 32.6%. That is as uncertain as the absorption near the edge.", "The shift exceeds the gap that it corrects, so the strength of the absorption near the edge is uncertain. Where that absorption is strong, the index is uncertain too, even at long wavelengths. A first run for the transitions at the least direct gap, which isn't listed, settled in another electronic state. It was repeated from the ground state's saved density, and its time includes finding that density again. That density is from an SCF without the optical output, with a smearing of 0.05 eV, starting moments of up to 4.29 μB (the ground state's reach 4.29) and the setting algorithm: direct_min, after 3 other starts had missed the state. The listed iterations are the optical run's alone. In a magnet one shift for all transitions is crude, and those within an ion's own shell, which colour many such crystals, are missing.", "The remaining notes are on the crystal's structure and ground state.", "The crystal's relaxation moved far from the starting structure."]}, "run_times": {"this_property": ["HSE06 single point with band energies (16 atoms, 18 k-points, bands at 7 k-points, spin-polarised): 90 s on 16 vCPUs (Intel Xeon).", "r²SCAN+U+rVV10 single point with independent-particle optics (16 atoms, 100 k-points, 167 bands, k·p interpolation between the k-points, spin-polarised): 4.0 min on 16 vCPUs (Intel Xeon).", "r²SCAN+U+rVV10 single point with independent-particle optics (16 atoms, 100 k-points, 1 k-point for the optics, 31 empty bands, spin-polarised): 17 min on 16 vCPUs (Intel Xeon).", "Together these used 6.0 vCPU-hours."]}}